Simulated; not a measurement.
{"formula": "Tl3IBr4", "space_group": "Pmmn", "property": "electric field gradients and quadrupole couplings", "method": {"name": "r²SCAN+rVV10", "program": "dft", "known_error": "In our tests on 74 crystals, 83 quadrupole couplings of various elements lay typically 10% from the measured ones, and within 25% four times in five, though small ones can be far off."}, "notes": ["The gradients are for atoms at rest. Vzz is the tensor's principal value of largest size. A coupling is the size of eQVzz/h, for the isotope's tabulated quadrupole moment Q (Stone, IAEA, INDC(NDS)-0833, 2021). A site's number counts its element's sites in the structure's order.", "Spin–orbit coupling is left out, which can move the gradients at and beside Tl and I. In our tests it moved some heavy elements' by next to nothing, and Bi's in Bi₂Se₃ by over half.", "We haven't compared a gradient at Tl1 and Tl2 with measurement, so the known error doesn't cover it."], "caution": "The crystal's structure or ground state is in some doubt; see the notes after the results.", "structure": {"origin_choice": 2, "cell": {"a": 6.488, "b": 8.747, "c": 11.789}, "sites": [["Tl", "2a", 0.25, 0.25, 0.1133], ["Tl", "4e", 0.25, 0.0037, 0.6746], ["I", "2b", 0.25, 0.75, 0.3846], ["Br", "2a", 0.25, 0.25, 0.8574], ["Br", "2b", 0.25, 0.75, 0.8576], ["Br", "4e", 0.25, 0.0611, 0.3779]], "relaxed_in": "r²SCAN+rVV10", "starting_structure": "a calculated one from the Alexandria database"}, "values": {"sites": {"Tl1": {"Vzz_1e21_V_per_m2": 22.3, "asymmetry": 0.3}, "Tl2": {"Vzz_1e21_V_per_m2": 10.8, "asymmetry": 0.41}, "I": {"Vzz_1e21_V_per_m2": 157, "asymmetry": 0.05, "isotope": "127I", "quadrupole_coupling_size_MHz": 2619, "highest_NQR_line_MHz": 785}, "Br1": {"Vzz_1e21_V_per_m2": -12.0, "asymmetry": 0.72, "Vzz_axis": "along a", "isotope": "79Br", "quadrupole_coupling_size_MHz": 89.6, "highest_NQR_line_MHz": 48.5}, "Br2": {"Vzz_1e21_V_per_m2": -1.6, "asymmetry": 0.77, "Vzz_axis": "along c", "isotope": "79Br", "quadrupole_coupling_size_MHz": 12.0, "highest_NQR_line_MHz": 6.54}, "Br3": {"Vzz_1e21_V_per_m2": 43.2, "asymmetry": 0.09, "Vzz_axis": "along b (towards a neighbouring I)", "isotope": "79Br", "quadrupole_coupling_size_MHz": 323, "highest_NQR_line_MHz": 162}}}, "ground_state": {"method": "r²SCAN+rVV10", "program": "dft", "energy_above_hull_meV_per_atom": 122, "magnetic_order": "none"}, "notes_on_the_results": {"notes": ["By Löwdin's projections, Br1's p orbital along the axis of Vzz holds 1.92 electrons, and the two across it 1.74 each on average; Br2's p orbital along the axis of Vzz holds 1.82 electrons, and the two across it 1.79 each on average; Br3's p orbital along the axis of Vzz holds 1.51 electrons, and the two across it 1.87 each on average. These counts move charge from anions to cations, so they compare only between sites with like neighbours, and to about 0.03 electron. In our tests such counts followed large changes of a gradient, but not always those of about 10%.", "The remaining notes are on the crystal's structure and ground state.", "At its size, the gap in r²SCAN+rVV10 is typically 20 to 40% too narrow, by our tests, and can be under half the real one."]}, "run_times": {"this_property": ["r²SCAN+rVV10 single point with electric field gradients (16 atoms, 72 k-points): 14 s on 16 vCPUs (Intel Xeon).", "r²SCAN+rVV10 single point (16 atoms, 72 k-points): 30 s on 16 vCPUs (Intel Xeon).", "Together these used 12 vCPU-minutes."]}}